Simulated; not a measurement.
{"material": "amorphous Hf₄₇Zr₄₀Ti₁₃ oxide", "family": "amorphous high-κ oxides", "design": {"base": "Hf", "second": "Ti", "second_percent": 13, "third": "Zr", "third_percent": 40, "fourth": null, "fourth_percent": 0, "nitrogen": 0}, "nominal_atomic_percent": {"Hf": 15.67, "O": 66.67, "Ti": 4.33, "Zr": 13.33}, "method": "One cell of this glass, which learned potentials quenched from the melt and DFT then relaxed. One cell's values scatter about the glass's. Springs kept the hot anions from pairing. So fast a quench leaves more disorder than a real glass has, and the composition may really crystallise or unmix. VASP then calculated the cells in r²SCAN+rVV10 at one k-point, without spin. A learned potential proposes how the ions follow a strain or a field, and directions in which it slides are pinned. That can leave one cell's modulus a fifth too high. The moduli are Voigt's averages, an upper bound. Neighbours are counted within 1.32 times the cation's usual distance to its three nearest anions, and their means are over the cations. The mean bond length averages each kind of bond's median. The formation energy is from the elements' crystals and molecules, with no correction. The electrons' responses are plain r²SCAN's. The spectrum is of independent electrons on a finer mesh, with the empty bands raised by HSE06's shift. Tauc's line is fitted where α is 30,000 to 200,000 per cm, and no gap is given where it ends well below the cells' lowest transitions. The index is at 633 nm, from ε∞ in a finite field, with that spectrum's dispersion.", "check_against_measurements": {"summary": "Against measurements on dense films and bulk glasses of oxides and oxynitrides, this method's mean error, and its root-mean-square error in a change, were: density 1% low and 5% (45 cases); Young's modulus 18% low and 21% (29 cases); index 1% high and 3% (34 cases); dielectric constant κ 3% low and 37% (76 cases); Tauc gap 13% low and 23% (31 cases, and 1 with no value). Over amorphous materials of all sorts, they were 1% high and 2% for 50 bond lengths, and 1% high and 13% for 53 coordination numbers. No formation energy or thermal conductivity was compared.", "properties": {"density": {"bar": "met", "least_change_taken_as_resolved": "12%"}, "Young's modulus": {"bar": "missed, with an error in a change of 21% (23% among films), against a bar of 11% and 64% for predicting no change", "least_change_taken_as_resolved": "26%"}, "refractive index": {"bar": "missed, with an error in a change of 4.1% among films, against a bar of 3.5% and 19% for predicting no change", "least_change_taken_as_resolved": "7%"}, "dielectric constant κ": {"bar": "missed, with an error in a change of 37% (45% among films), against a bar of 15% and 90% for predicting no change", "least_change_taken_as_resolved": "57%"}, "Tauc gap": {"bar": "missed, with an error in a change of 23%, against a bar of 9% and 39% for predicting no change", "least_change_taken_as_resolved": "26%"}, "mean bond length": {"bar": "missed, with an error in a change of 2.7% among films, against a bar of 2% and 22% for predicting no change", "least_change_taken_as_resolved": "4%"}, "mean coordination number": {"bar": "missed, with an error in a change of 13% (15% among films), against a bar of 10% and 69% for predicting no change", "least_change_taken_as_resolved": "17%"}}}, "known_limit": "In the comparison with measurements, five of nine films with much La or Zr had a calculated κ of 1.6 to 1.8 times the measured one, though two of LaLuO₃ had a third too little. So a rise in κ that comes from adding either may not be real.", "atoms_in_the_cell": {"Hf": 16, "O": 68, "Ti": 4, "Zr": 14}, "density_g_per_cm3": 7.189, "youngs_modulus_gpa": 146.024, "mean_coordination": 6.382, "mean_bond_length_angstrom": 2.098, "formation_energy_ev_per_atom": -3.651, "static_dielectric_constant": 21.692, "refractive_index": 2.165, "tauc_gap_ev": 4.788, "bulk_modulus_gpa": 120.119, "shear_modulus_gpa": 56.276, "electronic_dielectric_constant": 4.528, "hse06_gap_between_levels_at_gamma_ev": 4.627, "failures": [], "structure_from_the_learned_potential": {"cubic_cell_side_angstrom": 10.768, "positions_angstrom": {"Hf": [[0.779, 5.621, 4.447], [10.49, 2.773, 5.238], [6.603, 6.88, 7.988], [8.418, 9.616, 8.833], [9.309, 6.49, 9.708], [1.392, 4.915, 10.141], [5.086, 9.878, 9.425], [0.143, 0.547, 0.32], [0.016, 7.778, 7.142], [7.442, 4.199, 5.794], [0.105, 10.686, 3.607], [6.83, 7.544, 1.118], [3.636, 3.868, 5.33], [4.072, 4.825, 2.355], [6.726, 1.687, 8.402], [6.094, 9.66, 3.674]], "O": [[7.225, 9.451, 1.869], [10.29, 9.698, 7.909], [1.979, 6.922, 6.008], [9.146, 10.669, 10.428], [1.711, 0.962, 1.587], [3.922, 0.384, 10.607], [1.035, 1.752, 3.932], [8.28, 8.129, 10.435], [8.246, 2.723, 4.533], [5.456, 4.629, 6.003], [1.74, 7.02, 3.335], [3.646, 1.875, 5.248], [8.092, 0.411, 7.497], [6.741, 2.387, 6.534], [0.498, 1.887, 6.988], [9.742, 0.781, 2.024], [1.777, 8.697, 7.729], [2.847, 6.069, 9.078], [2.677, 0.798, 7.757], [9.998, 8.95, 2.857], [7.997, 9.477, 4.858], [3.86, 8.348, 9.047], [4.506, 10.316, 2.688], [0.708, 3.656, 1.151], [8.795, 7.668, 7.987], [10.096, 6.736, 5.481], [7.038, 7.519, 3.36], [8.175, 2.652, 9.48], [0.837, 9.501, 0.477], [9.281, 3.7, 6.708], [10.387, 4.094, 3.614], [8.126, 5.868, 0.768], [5.878, 6.304, 9.931], [9.941, 4.47, 10.135], [4.776, 7.005, 6.946], [6.527, 8.836, 8.314], [6.204, 1.679, 1.149], [2.905, 5.396, 0.762], [3.397, 3.485, 7.289], [3.954, 5.736, 4.246], [5.755, 10.746, 5.408], [0.519, 9.298, 5.344], [0.393, 1.655, 9.482], [7.111, 0.836, 3.338], [1.301, 4.115, 5.637], [1.819, 9.59, 3.121], [4.968, 3.386, 3.653], [2.946, 10.044, 5.769], [6.819, 0.119, 9.904], [7.073, 4.898, 3.918], [7.851, 5.35, 8.773], [3.399, 2.842, 1.736], [7.341, 6.37, 6.115], [4.717, 8.289, 4.458], [0.18, 6.388, 0.491], [5.66, 3.148, 9.421], [0.953, 4.049, 8.371], [10.01, 6.447, 2.879], [2.753, 3.134, 9.906], [5.326, 8.687, 0.314], [2.303, 4.232, 3.408], [9.824, 0.748, 5.15], [5.618, 4.06, 1.132], [2.769, 8.112, 1.106], [5.113, 0.552, 7.963], [5.12, 6.539, 1.765], [8.236, 3.401, 1.459], [0.267, 6.533, 8.66]], "Ti": [[1.688, 2.755, 2.427], [3.067, 7.278, 7.73], [4.157, 0.558, 6.265], [2.2, 2.604, 8.186]], "Zr": [[8.916, 7.824, 4.163], [4.437, 2.378, 0.116], [6.734, 2.934, 2.878], [7.749, 0.818, 5.427], [0.709, 7.884, 1.776], [5.712, 6.456, 4.8], [9.987, 3.03, 8.552], [1.086, 10.604, 6.94], [4.014, 6.962, 10.705], [3.064, 10.098, 1.44], [2.659, 8.382, 4.617], [9.758, 4.745, 1.696], [7.769, 0.424, 1.15], [7.135, 4.244, 10.477]]}}, "structure_relaxed_by_dft": {"cubic_cell_side_angstrom": 10.773, "positions_angstrom": {"Hf": [[0.783, 5.625, 4.457], [10.491, 2.77, 5.232], [6.613, 6.883, 8.001], [8.424, 9.616, 8.838], [9.314, 6.483, 9.714], [1.39, 4.929, 10.141], [5.094, 9.883, 9.43], [0.146, 0.535, 0.32], [0.013, 7.776, 7.155], [7.447, 4.206, 5.796], [0.112, 10.69, 3.615], [6.82, 7.539, 1.095], [3.641, 3.864, 5.326], [4.063, 4.839, 2.349], [6.737, 1.683, 8.404], [6.095, 9.656, 3.665]], "O": [[7.212, 9.453, 1.847], [10.289, 9.693, 7.913], [1.972, 6.935, 6.024], [9.154, 10.668, 10.429], [1.72, 0.959, 1.579], [3.936, 0.389, 10.611], [1.026, 1.761, 3.917], [8.276, 8.127, 10.43], [8.238, 2.722, 4.534], [5.465, 4.634, 6.0], [1.748, 7.021, 3.346], [3.622, 1.864, 5.24], [8.09, 0.399, 7.49], [6.753, 2.395, 6.544], [0.49, 1.882, 6.979], [9.76, 0.762, 2.024], [1.77, 8.698, 7.756], [2.847, 6.069, 9.089], [2.684, 0.82, 7.779], [10.008, 8.959, 2.888], [7.992, 9.476, 4.838], [3.859, 8.36, 9.038], [4.512, 10.342, 2.689], [0.71, 3.667, 1.163], [8.798, 7.662, 7.993], [10.106, 6.751, 5.484], [7.021, 7.522, 3.339], [8.19, 2.643, 9.484], [0.828, 9.492, 0.479], [9.297, 3.714, 6.702], [10.364, 4.116, 3.638], [8.13, 5.869, 0.763], [5.891, 6.346, 9.954], [9.942, 4.465, 10.139], [4.785, 7.003, 6.96], [6.531, 8.838, 8.319], [6.202, 1.682, 1.142], [2.894, 5.402, 0.766], [3.427, 3.497, 7.291], [3.95, 5.731, 4.256], [5.76, 10.764, 5.396], [0.559, 9.324, 5.356], [0.396, 1.644, 9.48], [7.116, 0.833, 3.324], [1.315, 4.113, 5.64], [1.829, 9.594, 3.122], [4.952, 3.381, 3.653], [2.978, 10.037, 5.816], [6.83, 0.118, 9.903], [7.068, 4.9, 3.913], [7.848, 5.34, 8.782], [3.4, 2.862, 1.73], [7.347, 6.377, 6.114], [4.714, 8.299, 4.467], [0.177, 6.385, 0.493], [5.672, 3.139, 9.428], [0.953, 4.045, 8.378], [10.015, 6.465, 2.876], [2.759, 3.149, 9.904], [5.301, 8.696, 0.318], [2.292, 4.236, 3.408], [9.818, 0.752, 5.13], [5.617, 4.064, 1.137], [2.764, 8.117, 1.107], [5.125, 0.545, 7.961], [5.112, 6.539, 1.76], [8.243, 3.401, 1.462], [0.271, 6.522, 8.669]], "Ti": [[1.701, 2.754, 2.422], [3.072, 7.279, 7.735], [4.17, 0.567, 6.269], [2.216, 2.624, 8.188]], "Zr": [[8.899, 7.801, 4.156], [4.445, 2.383, 0.119], [6.727, 2.937, 2.885], [7.749, 0.811, 5.423], [0.706, 7.889, 1.788], [5.708, 6.461, 4.804], [9.994, 3.015, 8.541], [1.105, 10.601, 6.98], [4.001, 6.974, 10.708], [3.077, 10.102, 1.437], [2.651, 8.398, 4.629], [9.76, 4.751, 1.698], [7.774, 0.427, 1.153], [7.147, 4.23, 10.489]]}}, "run_times": ["melt and quench on the learned potential PET-MAD-S 1.6 (with VASP's single points, to correct its pressure), 6 runs (99 to 102 atoms): 4,411 to 9,282 s each on 4 vCPUs (AMD EPYC, Intel Xeon).", "r²SCAN+rVV10 relaxation in VASP, 6 runs (99 to 102 atoms): 342 to 753 s each on 16 vCPUs (AMD EPYC).", "r²SCAN response to a field in VASP, 4 runs (99 to 102 atoms): 1,012 to 1,891 s each on 16 vCPUs (AMD EPYC, Intel Xeon).", "r²SCAN+rVV10 force constants in VASP, 4 runs (99 to 102 atoms): 880 to 944 s each on 16 vCPUs (AMD EPYC).", "r²SCAN+rVV10 elastic constants in VASP, 6 runs (99 to 102 atoms): 986 to 2,617 s each on 16 vCPUs (AMD EPYC).", "HSE06 levels in VASP, 4 runs (99 to 102 atoms): 157 to 264 s each on 16 vCPUs (AMD EPYC, Intel Xeon).", "r²SCAN optical spectrum in VASP, 4 runs (99 to 102 atoms): 582 to 1,107 s each on 16 vCPUs (AMD EPYC, Intel Xeon)."]}